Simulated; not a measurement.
{"material": "amorphous SiO₂/largely crystalline HfO₂ with an oxide layer of 75% Sr and 25% Ti", "family": "dipole layers between amorphous silica and largely crystalline hafnia", "design": {"dopant": "Ti", "codopant": "Sr", "share": 75}, "added_cations_1e14_per_cm2": {"Sr": 5.44, "Ti": 1.81}, "method": "Learned potentials made this structure. NEP89 quenched the two films, and PET-MAD relaxed them, and then, with every mass set to 25 u, melted the middle of the stack at 5000 K, held it at 3200 K for 4.5 ps, cooled it to 1400 K in 9 ps and then to 100 K, and relaxed it. r²SCAN at 500 eV (PAW, Γ point, dipole correction) then relaxed it for up to 12 steps, towards 0.12 eV/Å. Atoms tagged 0 stayed where the potentials put them, and those tagged 2 moved as one body. The undoped stacks' and crystalline oxides' values were calculated beforehand in the DFT code, with the same PAW files. A threshold shift is the vacuum step of a blank, which is the same stack with a layer of HfO₂, less this stack's.", "check_against_measurements": "This method missed its check: for six elements, differences between mean shifts were 0.32 V off, where 0.25 was allowed and predicting no change gives 0.44. That supports a large change's direction, and not its size. The other quantities are unchecked. Measured with Sr alone, in other stacks: the most negative of five caps of unknown dose (Kirsch et al., Applied Physics Letters, 2008), whose shifts were 0.25 to 0.6 V in size (Sivasubramani et al., VLSI Symposium 2007). Measured with Ti alone, in other stacks: about +0.25 V for 1 nm of its oxide (Maeng et al., Applied Physics Letters 96, 082905, 2010).", "limits": "There is no silicon channel, gate metal or fixed charge, and the layer was put at the interface by hand. The potentials have no explicit long-range electrostatics. PET-MAD's energies favour large dipoles more than r²SCAN's do, so it probably exaggerates differences between layers. The slab's free faces can set its gap. The melt's height is fixed by an assumed volume for each oxide, which the added thickness mostly repeats.", "note": "This is one small glass. Its step scatters from glass to glass by 0.6 to 1.2 V, depending on the layer, so only the mean of many is a prediction. A state's shares are as the DFT code divides it among the atoms, and another division would give other shares.", "zero_of_the_shifts": "The blank only adds HfO₂ to HfO₂, which should shift nothing, yet its vacuum step lies 0.26 ± 0.05 V from that of the stack with no layer, for an unknown cause. So the zero of these shifts is unsure by about that much, and those from the blank were mostly more negative than the measured ones.", "threshold_shift_of_all_cells_V": {"mean": -0.927, "standard_error": 0.08, "cells": 128, "mean_from_the_stack_with_no_layer": -0.662}, "r2SCAN": {"vacuum_step_hafnia_less_silica_eV": 0.017, "slab_gap_eV": 3.485, "highest_filled_state_shares": {"Si": 0.0, "O": 0.95, "Hf": 0.04, "Sr": 0.0, "Ti": 0.0}, "lowest_empty_state_shares": {"Si": 0.01, "O": 0.2, "Hf": 0.0, "Sr": 0.0, "Ti": 0.78}, "threshold_shift_V": -1.869, "largest_force_left_eV_per_angstrom": 0.103, "dopants": {"Sr": {"effective_coordination_number": 5.92, "oxygen_bond_angstrom": 2.576, "share_of_its_oxygens_on_Si": 0.59, "share_of_its_oxygens_on_Hf": 0.48}, "Ti": {"effective_coordination_number": 3.81, "oxygen_bond_angstrom": 1.842, "share_of_its_oxygens_on_Si": 0.62, "share_of_its_oxygens_on_Hf": 0.12}}, "Si_O_Si_bridges": 39, "oxygens_on_one_Si": 17, "O_O_bonds": 0}, "structure_from_the_learned_potentials": {"cell_angstrom": [10.5, 10.5, 29.0], "elements": "Si Si Si O O O O O Si O O O O O O O O O Si O Si O O O Si O O O O O Si O Si O O Si Si O Si Si Si O O O Si O O O Si O O Si O Si Si O O O O O O O O Si O O O Si Si O Si Si Hf O O Hf Hf O Hf O O O O O O Hf O Hf O Hf Hf O O Hf Hf O O O O Hf O O Hf O O O O Hf Hf Hf O Hf O O O O O Hf O O O O O Hf O Hf Hf O Hf O O O Hf O Hf O O O O O Hf O O O O O O Sr O Sr Ti Sr Sr O Sr O O O O Ti Sr O", "tags": "101000110010010110110100101010110101100011110110011011010001100101011000122122212221121222221212122211121121112211112121112121221111222221211121111111111111111111", "positions_angstrom": [[5.06, 8.54, 11.427], [5.356, 6.507, 5.88], [5.349, 2.02, 9.174], [4.18, 5.397, 5.719], [1.628, 4.806, 5.648], [1.114, 8.47, 7.814], [4.927, 1.742, 13.239], [8.359, 9.214, 15.233], [8.049, 5.33, 6.092], [6.78, 2.412, 8.545], [1.724, 3.587, 17.461], [6.089, 2.103, 6.028], [2.906, 4.525, 7.944], [4.83, 2.29, 10.564], [0.042, 10.028, 6.016], [9.549, 2.683, 12.477], [2.819, 6.334, 12.995], [6.75, 5.894, 5.287], [2.777, 5.638, 9.166], [5.896, 7.685, 12.5], [1.043, 8.726, 6.222], [5.401, 8.095, 9.846], [2.514, 9.02, 5.663], [9.442, 9.755, 8.348], [0.275, 1.936, 9.466], [4.476, 9.098, 7.566], [3.454, 8.51, 11.618], [7.927, 3.803, 6.6], [1.43, 10.054, 12.752], [8.487, 1.21, 6.797], [0.397, 4.752, 10.33], [1.12, 1.055, 10.54], [0.017, 8.71, 8.972], [0.988, 4.741, 11.865], [3.513, 2.834, 6.006], [1.576, 5.046, 16.71], [8.849, 1.648, 11.534], [0.571, 7.324, 5.562], [4.574, 1.642, 6.38], [4.758, 7.742, 8.4], [4.178, 3.05, 13.949], [9.222, 1.89, 9.942], [5.564, 10.116, 11.582], [3.196, 2.339, 15.032], [0.358, 5.767, 6.001], [0.883, 3.41, 9.581], [0.637, 9.039, 10.414], [5.62, 6.753, 7.463], [9.351, 6.058, 8.526], [1.282, 5.971, 9.703], [9.358, 5.031, 9.82], [4.083, 9.208, 5.986], [3.42, 5.124, 10.589], [2.648, 5.046, 12.055], [9.804, 0.37, 7.22], [9.525, 7.471, 9.261], [4.896, 7.964, 5.261], [0.142, 5.61, 7.622], [4.504, 1.344, 7.984], [7.241, 1.589, 11.674], [3.104, 3.702, 12.853], [0.369, 1.413, 7.924], [4.37, 0.25, 5.562], [8.186, 8.014, 16.265], [9.456, 5.36, 5.265], [9.617, 7.19, 16.262], [3.315, 7.041, 8.567], [0.584, 10.306, 11.43], [6.074, 0.845, 12.518], [8.207, 6.273, 7.412], [3.06, 4.377, 6.32], [7.349, 2.369, 7.009], [6.39, 7.309, 18.423], [9.91, 5.084, 23.683], [6.413, 7.891, 23.738], [8.216, 10.134, 19.558], [1.163, 9.042, 23.307], [9.912, 10.334, 23.684], [8.16, 3.791, 23.312], [6.381, 3.578, 19.879], [1.162, 7.572, 21.917], [1.16, 5.047, 21.725], [2.91, 5.084, 23.678], [1.472, 0.788, 18.006], [7.842, 3.497, 17.821], [2.912, 1.208, 22.208], [9.876, 0.851, 19.999], [8.163, 9.041, 23.311], [6.408, 2.641, 23.739], [6.41, 1.205, 22.214], [1.161, 3.792, 23.306], [8.159, 2.32, 21.925], [6.375, 6.125, 20.115], [2.912, 6.458, 22.208], [8.115, 4.629, 19.598], [4.67, 10.297, 21.726], [2.978, 8.913, 19.805], [2.912, 7.894, 23.734], [4.667, 5.048, 21.727], [4.662, 3.792, 23.309], [2.83, 3.591, 19.87], [7.96, 0.666, 17.765], [1.19, 10.008, 19.556], [8.162, 7.571, 21.922], [0.702, 5.734, 17.948], [4.549, 0.789, 18.009], [8.161, 5.044, 21.728], [3.057, 7.398, 18.304], [7.823, 0.697, 15.6], [2.986, 2.128, 18.426], [4.664, 7.572, 21.92], [9.909, 1.206, 22.211], [2.833, 6.169, 19.933], [1.227, 8.36, 18.112], [4.674, 8.583, 17.917], [8.167, 6.151, 18.317], [8.161, 10.295, 21.729], [6.345, 2.173, 18.231], [6.411, 5.082, 23.686], [6.295, 1.826, 16.114], [4.789, 6.078, 18.166], [9.932, 3.664, 19.662], [1.16, 10.297, 21.724], [1.098, 4.7, 19.718], [9.914, 7.893, 23.734], [4.696, 9.989, 19.578], [4.665, 9.042, 23.309], [1.159, 2.321, 21.917], [9.937, 7.348, 18.466], [2.747, 6.136, 16.545], [6.477, 8.88, 19.732], [10.051, 6.201, 20.134], [6.413, 6.455, 22.212], [4.662, 2.322, 21.919], [9.911, 6.456, 22.21], [6.412, 10.332, 23.687], [2.913, 10.334, 23.677], [4.641, 3.326, 18.065], [2.909, 2.644, 23.732], [9.198, 2.001, 15.377], [4.675, 4.701, 19.628], [2.968, 0.934, 20.099], [9.912, 2.643, 23.736], [9.87, 8.893, 19.762], [8.699, 6.053, 13.989], [6.786, 7.207, 16.21], [8.23, 8.589, 17.826], [0.85, 2.653, 13.934], [6.827, 0.185, 13.828], [9.975, 2.183, 17.774], [2.32, 8.328, 13.079], [8.153, 8.49, 12.828], [4.71, 6.594, 14.626], [6.445, 0.923, 19.964], [4.298, 0.259, 15.474], [9.478, 0.077, 11.81], [0.688, 4.86, 15.344], [5.217, 4.184, 14.42], [0.474, 7.644, 13.559], [10.26, 6.412, 14.61], [7.483, 4.097, 15.333], [3.306, 8.69, 14.46]]}, "structure_after_r2SCAN": {"cell_angstrom": [10.5, 10.5, 29.0], "elements": "Si Si Si O O O O O Si O O O O O O O O O Si O Si O O O Si O O O O O Si O Si O O Si Si O Si Si Si O O O Si O O O Si O O Si O Si Si O O O O O O O O Si O O O Si Si O Si Si Hf O O Hf Hf O Hf O O O O O O Hf O Hf O Hf Hf O O Hf Hf O O O O Hf O O Hf O O O O Hf Hf Hf O Hf O O O O O Hf O O O O O Hf O Hf Hf O Hf O O O Hf O Hf O O O O O Hf O O O O O O Sr O Sr Ti Sr Sr O Sr O O O O Ti Sr O", "tags": "101000110010010110110100101010110101100011110110011011010001100101011000122122212221121222221212122211121121112211112121112121221111222221211121111111111111111111", "positions_angstrom": [[5.179, 8.493, 11.296], [5.356, 6.507, 5.88], [5.335, 2.057, 9.163], [4.18, 5.397, 5.719], [1.628, 4.806, 5.648], [1.114, 8.47, 7.814], [5.04, 1.511, 13.014], [8.74, 8.858, 14.63], [8.049, 5.33, 6.092], [6.78, 2.412, 8.545], [2.046, 3.26, 16.968], [6.089, 2.103, 6.028], [2.906, 4.525, 7.944], [4.789, 2.419, 10.516], [0.042, 10.028, 6.016], [9.545, 2.798, 12.438], [2.969, 6.207, 12.902], [6.75, 5.894, 5.287], [2.793, 5.631, 9.158], [6.026, 7.662, 12.36], [1.043, 8.726, 6.222], [5.537, 7.984, 9.765], [2.514, 9.02, 5.663], [9.442, 9.755, 8.348], [0.34, 1.951, 9.452], [4.476, 9.098, 7.566], [3.57, 8.452, 11.454], [7.927, 3.803, 6.6], [1.616, 10.064, 12.678], [8.487, 1.21, 6.797], [0.429, 4.761, 10.343], [1.214, 1.079, 10.514], [0.017, 8.71, 8.972], [1.064, 4.715, 11.871], [3.513, 2.834, 6.006], [1.893, 4.685, 16.141], [8.932, 1.688, 11.508], [0.571, 7.324, 5.562], [4.574, 1.642, 6.38], [4.758, 7.742, 8.4], [4.399, 2.849, 13.768], [9.296, 1.903, 9.92], [5.658, 10.075, 11.245], [3.488, 2.105, 14.892], [0.358, 5.767, 6.001], [0.921, 3.435, 9.571], [0.648, 9.049, 10.398], [5.62, 6.753, 7.463], [9.351, 6.058, 8.526], [1.308, 5.982, 9.715], [9.386, 5.052, 9.841], [4.083, 9.208, 5.986], [3.465, 5.043, 10.522], [2.77, 4.906, 12.008], [9.804, 0.37, 7.22], [9.517, 7.475, 9.276], [4.896, 7.964, 5.261], [0.142, 5.61, 7.622], [4.504, 1.344, 7.984], [7.327, 1.573, 11.562], [3.23, 3.538, 12.751], [0.369, 1.413, 7.924], [4.37, 0.25, 5.562], [8.62, 7.631, 15.642], [9.456, 5.36, 5.265], [10.024, 6.782, 15.592], [3.315, 7.041, 8.567], [0.698, 10.315, 11.409], [6.217, 0.665, 12.306], [8.207, 6.273, 7.412], [3.06, 4.377, 6.32], [7.349, 2.369, 7.009], [6.807, 6.939, 17.801], [10.332, 4.673, 23.065], [6.835, 7.48, 23.12], [8.632, 9.732, 18.979], [1.585, 8.631, 22.689], [10.334, 9.923, 23.066], [8.582, 3.38, 22.694], [6.802, 3.221, 19.285], [1.584, 7.161, 21.299], [1.582, 4.636, 21.107], [3.332, 4.673, 23.06], [1.91, 0.409, 17.389], [8.294, 3.14, 17.24], [3.334, 0.797, 21.59], [10.303, 0.456, 19.377], [8.585, 8.63, 22.694], [6.83, 2.23, 23.121], [6.832, 0.794, 21.596], [1.583, 3.381, 22.689], [8.581, 1.909, 21.307], [6.781, 5.751, 19.485], [3.334, 6.047, 21.591], [8.547, 4.275, 18.987], [5.092, 9.886, 21.108], [3.409, 8.524, 19.196], [3.334, 7.483, 23.116], [5.089, 4.637, 21.109], [5.084, 3.38, 22.691], [3.253, 3.204, 19.276], [8.339, 0.294, 17.214], [1.613, 9.63, 18.938], [8.584, 7.16, 21.305], [1.052, 5.388, 17.363], [4.997, 0.458, 17.438], [8.582, 4.634, 21.11], [3.458, 7.051, 17.714], [8.201, 0.309, 15.143], [3.4, 1.791, 17.804], [5.086, 7.161, 21.302], [10.331, 0.794, 21.593], [3.255, 5.781, 19.307], [1.631, 8.005, 17.507], [5.076, 8.237, 17.264], [8.577, 5.802, 17.703], [8.583, 9.884, 21.111], [6.77, 1.849, 17.676], [6.833, 4.671, 23.068], [6.727, 1.552, 15.566], [5.199, 5.733, 17.522], [10.346, 3.282, 19.099], [1.582, 9.886, 21.107], [1.509, 4.31, 19.098], [10.336, 7.482, 23.117], [5.117, 9.626, 18.971], [5.087, 8.631, 22.691], [1.581, 1.91, 21.3], [10.34, 6.983, 17.859], [3.092, 5.74, 15.978], [6.895, 8.5, 19.1], [10.447, 5.817, 19.52], [6.835, 6.044, 21.594], [5.084, 1.911, 21.301], [10.333, 6.046, 21.592], [6.834, 9.921, 23.07], [3.335, 9.923, 23.059], [5.06, 2.987, 17.47], [3.331, 2.233, 23.115], [9.623, 1.533, 14.899], [5.082, 4.347, 19.008], [3.386, 0.544, 19.47], [10.334, 2.232, 23.118], [10.281, 8.504, 19.175], [9.021, 5.784, 13.319], [7.21, 6.842, 15.608], [8.676, 8.233, 17.187], [1.143, 2.191, 13.634], [6.964, -0.155, 13.485], [10.389, 1.787, 17.252], [2.456, 8.204, 12.909], [8.408, 8.131, 12.323], [5.01, 6.365, 14.398], [6.86, 0.54, 19.384], [4.66, -0.07, 15.078], [9.627, 0.162, 11.829], [0.985, 4.482, 14.801], [5.5, 3.959, 14.083], [0.618, 7.525, 13.034], [10.618, 6.027, 13.887], [7.918, 3.706, 14.656], [3.416, 8.474, 14.306]]}, "run_times": ["melt and quench of 2 cells with the learned potential PET-MAD, 64 runs (162 atoms): 2,042 to 5,028 s each on 4 vCPUs (AMD EPYC, Intel Xeon).", "r²SCAN relaxation, 128 runs (162 atoms): 118 to 1,230 s each on 16 vCPUs (AMD EPYC, Intel Xeon).", "HSE06 single point, 4 runs (162 atoms): 370 to 527 s each on 16 vCPUs (AMD EPYC)."]}